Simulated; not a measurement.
{"formula": "KAuUS3", "space_group": "Cmcm", "property": "a calculation that gave no result", "of": {"calculation": "relaxation and ground state"}, "method": {"name": "r²SCAN+rVV10", "program": "dft"}, "structure": {"left_out_as_possibly_compressed": true, "relaxed_in": null, "starting_structure": "a calculated one from the Open Quantum Materials Database"}, "notes_on_the_results": {"notes": ["The electrons settled in another state when the bands were calculated."]}, "run_times": {"relaxation_and_ground_state": ["The learned potential PET-OMat, first guess at the structure, which DFT may not use (12 atoms): 8 s on 4 vCPUs (Intel Xeon).", "r²SCAN+rVV10 single point (12 atoms, 48 k-points, spin-polarised): 76 s on 4 vCPUs (Intel Xeon).", "r²SCAN+rVV10 relaxation, 4 runs (spin-polarised): from 79 s (12 atoms, 144 k-points, 4 steps) to 6.3 min (12 atoms, 144 k-points, 9 steps) on 16 vCPUs (Intel Xeon), summing to 14 min.", "r²SCAN+rVV10 single point, 14 runs (spin-polarised): from 10 s (12 atoms, 144 k-points, light settings) to 1.7 min (48 atoms, 36 k-points, light settings) on 16 vCPUs (Intel Xeon), summing to 7.3 min.", "r²SCAN+rVV10 single point, 2 runs (12 atoms, 80 k-points, light settings): 19 s and 41 s (spin-polarised) on 4 vCPUs (Intel Xeon).", "r²SCAN+rVV10 single point with band energies, 3 runs (12 atoms, 144 k-points, bands at 160 k-points, spin-polarised): 28 to 90 s each on 16 vCPUs (Intel Xeon), summing to 3.0 min.", "r²SCAN+rVV10 single point with band energies, 2 runs (12 atoms, 144 k-points, bands at 160 k-points, spin-polarised): 3.5 to 4.7 min each on 16 vCPUs.", "Together these used 8.9 vCPU-hours."]}}